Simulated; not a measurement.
{"material": "amorphous SiO₂/largely crystalline HfO₂ with an oxide layer of 75% Zr and 25% Lu", "family": "dipole layers between amorphous silica and largely crystalline hafnia", "design": {"dopant": "Zr", "codopant": "Lu", "share": 25}, "added_cations_1e14_per_cm2": {"Lu": 1.81, "Zr": 5.44}, "method": "Learned potentials made this structure. NEP89 quenched the two films, and PET-MAD relaxed them, and then, with every mass set to 25 u, melted the middle of the stack at 5000 K, held it at 3200 K for 4.5 ps, cooled it to 1400 K in 9 ps and then to 100 K, and relaxed it. r²SCAN at 500 eV (PAW, Γ point, dipole correction) then relaxed it for up to 12 steps, towards 0.12 eV/Å. Atoms tagged 0 stayed where the potentials put them, and those tagged 2 moved as one body. The undoped stacks' and crystalline oxides' values were calculated beforehand in the DFT code, with the same PAW files. A threshold shift is the vacuum step of a blank, which is the same stack with a layer of HfO₂, less this stack's.", "check_against_measurements": "This method missed its check: for six elements, differences between mean shifts were 0.32 V off, where 0.25 was allowed and predicting no change gives 0.44. That supports a large change's direction, and not its size. The other quantities are unchecked. No measured shift was compared for Lu. No measured shift was compared for Zr.", "limits": "There is no silicon channel, gate metal or fixed charge, and the layer was put at the interface by hand. The potentials have no explicit long-range electrostatics. PET-MAD's energies favour large dipoles more than r²SCAN's do, so it probably exaggerates differences between layers. The slab's free faces can set its gap. The melt's height is fixed by an assumed volume for each oxide, which the added thickness mostly repeats.", "note": "This is one small glass. Its step scatters from glass to glass by 0.6 to 1.2 V, depending on the layer, so only the mean of many is a prediction. A state's shares are as the DFT code divides it among the atoms, and another division would give other shares.", "zero_of_the_shifts": "The blank only adds HfO₂ to HfO₂, which should shift nothing, yet its vacuum step lies 0.26 ± 0.05 V from that of the stack with no layer, for an unknown cause. So the zero of these shifts is unsure by about that much, and those from the blank were mostly more negative than the measured ones. This layer's mean shift is negative from the blank and positive from the stack with no layer, so the calculation doesn't show which way it moves a threshold.", "threshold_shift_of_all_cells_V": {"mean": -0.093, "standard_error": 0.061, "cells": 127, "mean_from_the_stack_with_no_layer": 0.165}, "r2SCAN": {"vacuum_step_hafnia_less_silica_eV": 0.079, "slab_gap_eV": 1.938, "highest_filled_state_shares": {"O": 0.92, "Si": 0.0, "Hf": 0.04, "Zr": 0.01, "Lu": 0.03}, "lowest_empty_state_shares": {"O": 0.43, "Si": 0.57, "Hf": 0.0, "Zr": 0.0, "Lu": 0.0}, "threshold_shift_V": -0.875, "largest_force_left_eV_per_angstrom": 0.058, "dopants": {"Lu": {"effective_coordination_number": 5.11, "oxygen_bond_angstrom": 2.191, "share_of_its_oxygens_on_Si": 0.4, "share_of_its_oxygens_on_Hf": 0.3}, "Zr": {"effective_coordination_number": 5.3, "oxygen_bond_angstrom": 2.071, "share_of_its_oxygens_on_Si": 0.19, "share_of_its_oxygens_on_Hf": 0.73}}, "Si_O_Si_bridges": 43, "oxygens_on_one_Si": 9, "O_O_bonds": 0}, "structure_from_the_learned_potentials": {"cell_angstrom": [10.5, 10.5, 29.0], "elements": "O Si O O Si O O O Si O O O Si Si O O Si O O Si Si Si O O O O O O O Si Si O O Si O Si Si O Si O O O O O O O Si O O Si O Si O Si O Si O O O Si O O O Si O O Si Si O O O O O O Hf O O Hf O Hf O Hf O O Hf O O O O O O Hf O O Hf Hf O O Hf O Hf O O O O O O Hf Hf Hf O Hf O Hf Hf O Hf O O O O Hf O O O Hf Hf O O Hf O O O Hf O O Hf O O O Hf O O O O O Zr O Zr Lu O Zr O O Zr O Lu O O O O O O Zr Zr O O", "tags": "11101001111001111000000001101101110011010000100011111010011010010000101122212222121121212211212111112211211111222112112211221221122212111222122111111111111111111111111", "positions_angstrom": [[7.506, 10.307, 13.12], [7.3, 10.476, 11.518], [5.909, 6.126, 9.121], [5.727, 4.44, 7.324], [2.965, 8.192, 11.138], [9.86, 3.636, 5.924], [4.069, 10.345, 7.662], [7.635, 7.33, 10.306], [0.58, 2.271, 11.951], [6.853, 3.745, 9.594], [6.81, 5.3, 12.052], [3.89, 1.062, 5.32], [5.192, 7.603, 6.108], [7.217, 2.149, 9.521], [1.773, 7.586, 14.982], [3.175, 5.725, 9.097], [1.872, 6.612, 9.061], [2.062, 2.992, 5.672], [9.553, 6.292, 6.082], [6.739, 4.906, 8.481], [4.602, 10.347, 6.117], [10.162, 10.208, 6.55], [0.714, 2.523, 7.86], [4.682, 3.587, 5.236], [3.867, 2.398, 7.578], [5.755, 10.041, 11.103], [0.003, 1.004, 12.874], [0.279, 1.008, 5.752], [8.727, 2.071, 8.851], [8.302, 8.54, 9.462], [3.622, 2.554, 5.959], [1.66, 7.802, 10.055], [4.492, 1.192, 12.7], [7.674, 6.656, 11.813], [6.201, 0.14, 6.285], [4.479, 6.776, 8.952], [0.625, 10.392, 13.935], [0.424, 1.75, 10.37], [4.22, 1.172, 8.604], [3.658, 1.065, 10.077], [7.399, 4.626, 5.348], [4.439, 8.884, 5.41], [8.222, 4.952, 7.795], [5.248, 6.187, 5.313], [5.895, 1.447, 8.828], [1.017, 6.368, 7.789], [5.783, 4.693, 5.731], [9.318, 7.638, 8.417], [10.101, 0.043, 15.214], [1.315, 7.484, 13.456], [3.123, 9.692, 11.56], [4.328, 0.316, 11.42], [7.916, 2.538, 13.731], [8.778, 4.847, 6.248], [7.404, 1.533, 11.02], [7.301, 9.563, 6.787], [8.658, 9.953, 6.009], [2.032, 2.593, 12.477], [0.517, 8.884, 13.19], [10.303, 7.266, 7.173], [9.253, 6.159, 11.86], [10.142, 0.188, 8.104], [4.367, 7.405, 7.478], [9.946, 5.098, 12.868], [7.586, 9.566, 8.39], [0.325, 8.695, 6.519], [10.347, 1.604, 8.871], [0.586, 2.57, 6.244], [10.221, 3.681, 12.128], [6.732, 8.081, 6.385], [8.477, 9.637, 10.679], [4.22, 7.756, 10.201], [8.831, 9.386, 21.75], [5.331, 6.663, 21.949], [1.832, 8.137, 23.335], [5.214, 5.284, 17.927], [3.573, 1.742, 23.759], [0.078, 0.301, 22.229], [5.324, 4.134, 21.752], [0.078, 5.55, 22.236], [9.374, 2.435, 18.822], [5.333, 8.137, 23.339], [3.694, 5.27, 20.115], [1.612, 7.675, 18.001], [7.079, 0.299, 22.236], [8.639, 7.582, 18.462], [7.077, 1.739, 23.764], [8.523, 5.01, 17.921], [0.081, 9.433, 23.702], [1.829, 6.663, 21.947], [3.725, 9.431, 17.927], [8.654, 3.996, 19.72], [1.828, 1.414, 21.943], [7.084, 2.66, 19.976], [8.825, 2.886, 23.34], [1.802, 9.233, 19.489], [3.393, 0.169, 20.107], [0.134, 8.0, 19.931], [9.09, 4.13, 16.096], [6.031, 2.968, 17.786], [1.826, 2.885, 23.336], [7.084, 9.433, 23.712], [8.27, 2.119, 16.527], [8.91, 0.016, 18.017], [3.581, 6.993, 23.759], [7.158, 10.251, 20.017], [3.793, 2.805, 19.423], [5.473, 3.948, 19.57], [7.287, 1.38, 18.328], [10.448, 6.562, 18.466], [0.078, 1.738, 23.76], [3.579, 5.55, 22.234], [8.83, 6.664, 21.948], [3.352, 1.155, 18.146], [2.078, 3.924, 19.608], [8.828, 1.416, 21.947], [6.518, 8.728, 14.556], [7.011, 10.293, 15.716], [3.583, 9.435, 23.71], [0.082, 6.991, 23.763], [0.141, 2.904, 16.085], [9.032, 9.325, 19.63], [5.336, 9.384, 21.754], [5.329, 1.412, 21.95], [7.041, 5.311, 20.071], [8.832, 8.137, 23.337], [7.078, 5.549, 22.237], [0.057, 5.067, 19.937], [3.644, 6.905, 16.534], [3.578, 0.3, 22.233], [7.069, 4.181, 23.713], [1.835, 9.384, 21.749], [1.564, 0.036, 17.708], [5.325, 2.887, 23.338], [5.428, 0.61, 18.417], [0.138, 0.014, 20.104], [5.113, 9.467, 19.57], [8.82, 4.136, 21.755], [7.083, 6.989, 23.764], [1.826, 4.134, 21.753], [6.986, 6.534, 17.691], [0.071, 4.181, 23.71], [3.574, 4.184, 23.71], [3.877, 1.932, 16.371], [4.642, 8.93, 14.588], [3.047, 4.27, 15.465], [3.707, 6.784, 18.553], [8.987, 4.881, 14.166], [8.282, 0.91, 14.781], [3.25, 2.096, 14.086], [2.561, 7.31, 12.398], [4.967, 3.762, 16.25], [0.73, 5.947, 13.43], [6.915, 7.397, 15.998], [6.865, 4.131, 13.698], [2.132, 5.238, 18.108], [3.087, 9.036, 15.916], [2.116, 0.158, 14.505], [6.914, 4.58, 15.726], [5.127, 3.356, 14.266], [10.48, 5.725, 16.522], [5.733, 7.713, 18.761], [7.24, 7.663, 12.972], [10.482, 1.389, 17.436], [2.017, 5.777, 16.062], [1.546, 2.395, 18.48], [3.441, 8.077, 20.061]]}, "structure_after_r2SCAN": {"cell_angstrom": [10.5, 10.5, 29.0], "elements": "O Si O O Si O O O Si O O O Si Si O O Si O O Si Si Si O O O O O O O Si Si O O Si O Si Si O Si O O O O O O O Si O O Si O Si O Si O Si O O O Si O O O Si O O Si Si O O O O O O Hf O O Hf O Hf O Hf O O Hf O O O O O O Hf O O Hf Hf O O Hf O Hf O O O O O O Hf Hf Hf O Hf O Hf Hf O Hf O O O O Hf O O O Hf Hf O O Hf O O O Hf O O Hf O O O Hf O O O O O Zr O Zr Lu O Zr O O Zr O Lu O O O O O O Zr Zr O O", "tags": "11101001111001111000000001101101110011010000100011111010011010010000101122212222121121212211212111112211211111222112112211221221122212111222122111111111111111111111111", "positions_angstrom": [[7.541, 10.254, 13.028], [7.325, 10.45, 11.445], [5.897, 6.108, 9.119], [5.727, 4.44, 7.324], [2.993, 8.226, 11.082], [9.86, 3.636, 5.924], [4.069, 10.345, 7.662], [7.597, 7.35, 10.242], [0.64, 2.238, 11.886], [6.852, 3.728, 9.57], [6.843, 5.28, 11.904], [3.89, 1.062, 5.32], [5.192, 7.603, 6.108], [7.222, 2.141, 9.48], [1.786, 7.54, 14.841], [3.172, 5.743, 9.095], [1.868, 6.619, 9.062], [2.062, 2.992, 5.672], [9.553, 6.292, 6.082], [6.739, 4.906, 8.481], [4.602, 10.347, 6.117], [10.162, 10.208, 6.55], [0.714, 2.523, 7.86], [4.682, 3.587, 5.236], [3.867, 2.398, 7.578], [5.785, 10.01, 11.012], [0.05, 0.991, 12.806], [0.279, 1.008, 5.752], [8.739, 2.087, 8.819], [8.314, 8.542, 9.442], [3.622, 2.554, 5.959], [1.697, 7.87, 9.984], [4.598, 1.168, 12.658], [7.724, 6.618, 11.711], [6.201, 0.14, 6.285], [4.479, 6.776, 8.952], [0.683, 10.347, 13.823], [0.472, 1.682, 10.331], [4.22, 1.172, 8.604], [3.69, 1.094, 10.081], [7.399, 4.626, 5.348], [4.439, 8.884, 5.41], [8.222, 4.952, 7.795], [5.248, 6.187, 5.313], [5.904, 1.445, 8.78], [1.017, 6.368, 7.789], [5.783, 4.693, 5.731], [9.318, 7.638, 8.417], [10.163, -0.046, 15.097], [1.339, 7.459, 13.32], [3.142, 9.718, 11.522], [4.38, 0.301, 11.388], [8.006, 2.488, 13.565], [8.778, 4.847, 6.248], [7.42, 1.505, 10.958], [7.301, 9.563, 6.787], [8.658, 9.953, 6.009], [2.098, 2.56, 12.372], [0.561, 8.863, 13.033], [10.303, 7.266, 7.173], [9.297, 6.097, 11.637], [10.142, 0.188, 8.104], [4.367, 7.405, 7.478], [9.995, 5.073, 12.677], [7.586, 9.566, 8.39], [0.325, 8.695, 6.519], [10.347, 1.604, 8.871], [0.586, 2.57, 6.244], [10.299, 3.656, 11.956], [6.732, 8.081, 6.385], [8.536, 9.632, 10.64], [4.252, 7.796, 10.162], [8.94, 9.274, 21.504], [5.44, 6.551, 21.703], [1.941, 8.025, 23.089], [5.311, 5.193, 17.708], [3.682, 1.629, 23.513], [0.187, 0.189, 21.983], [5.433, 4.022, 21.506], [0.187, 5.438, 21.99], [9.486, 2.327, 18.612], [5.442, 8.024, 23.094], [3.796, 5.179, 19.875], [1.74, 7.559, 17.787], [7.188, 0.187, 21.99], [8.748, 7.493, 18.227], [7.186, 1.627, 23.518], [8.662, 4.923, 17.709], [0.19, 9.32, 23.456], [1.938, 6.55, 21.701], [3.872, 9.343, 17.685], [8.765, 3.886, 19.488], [1.937, 1.301, 21.697], [7.189, 2.563, 19.751], [8.934, 2.774, 23.094], [1.906, 9.119, 19.267], [3.492, 0.064, 19.868], [0.236, 7.89, 19.702], [9.212, 4.063, 15.894], [6.149, 2.887, 17.566], [1.934, 2.773, 23.09], [7.193, 9.32, 23.466], [8.363, 2.08, 16.339], [9.022, -0.078, 17.775], [3.69, 6.881, 23.513], [7.272, 10.144, 19.77], [3.9, 2.718, 19.195], [5.58, 3.847, 19.354], [7.384, 1.282, 18.108], [10.548, 6.472, 18.244], [0.187, 1.626, 23.514], [3.688, 5.438, 21.988], [8.939, 6.551, 21.702], [3.463, 1.063, 17.948], [2.186, 3.832, 19.372], [8.937, 1.304, 21.701], [6.604, 8.696, 14.434], [7.053, 10.286, 15.591], [3.692, 9.323, 23.464], [0.191, 6.878, 23.517], [0.236, 2.8, 15.855], [9.134, 9.226, 19.383], [5.445, 9.272, 21.508], [5.438, 1.3, 21.704], [7.148, 5.216, 19.815], [8.941, 8.024, 23.091], [7.187, 5.436, 21.991], [0.177, 4.964, 19.692], [3.752, 6.802, 16.283], [3.687, 0.187, 21.987], [7.178, 4.069, 23.468], [1.944, 9.272, 21.503], [1.687, -0.077, 17.48], [5.434, 2.775, 23.092], [5.524, 0.542, 18.232], [0.245, -0.089, 19.847], [5.23, 9.363, 19.336], [8.929, 4.024, 21.51], [7.192, 6.877, 23.518], [1.935, 4.022, 21.507], [7.099, 6.428, 17.501], [0.18, 4.069, 23.464], [3.683, 4.072, 23.464], [3.988, 1.883, 16.194], [4.723, 8.814, 14.356], [3.126, 4.176, 15.205], [3.815, 6.686, 18.317], [9.055, 4.846, 13.972], [8.355, 0.876, 14.655], [3.316, 2.098, 14.02], [2.624, 7.291, 12.305], [5.08, 3.718, 16.079], [0.774, 5.927, 13.217], [7.01, 7.351, 15.844], [6.947, 4.081, 13.531], [2.259, 5.112, 17.849], [3.184, 8.952, 15.72], [2.182, 0.108, 14.355], [7.024, 4.525, 15.553], [5.229, 3.312, 14.098], [10.588, 5.643, 16.287], [5.832, 7.611, 18.53], [7.394, 7.604, 12.909], [10.602, 1.281, 17.239], [2.118, 5.684, 15.841], [1.652, 2.287, 18.278], [3.558, 7.983, 19.818]]}, "run_times": ["melt and quench of 2 cells with the learned potential PET-MAD, 64 runs (167 atoms): 2,313 to 8,141 s each on 4 vCPUs (AMD EPYC, Intel Xeon).", "r²SCAN relaxation, 128 runs (167 atoms): 123 to 738 s each on 16 vCPUs (AMD EPYC, Intel Xeon).", "HSE06 single point, 4 runs (167 atoms): 659 to 696 s each on 16 vCPUs (AMD EPYC)."]}